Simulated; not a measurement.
{"material": "amorphous SiO₂/largely crystalline HfO₂ with an oxide layer of 75% Ti and 25% Ce", "family": "dipole layers between amorphous silica and largely crystalline hafnia", "design": {"dopant": "Ti", "codopant": "Ce", "share": 25}, "added_cations_1e14_per_cm2": {"Ce": 1.81, "Ti": 5.44}, "method": "Learned potentials made this structure. NEP89 quenched the two films, and PET-MAD relaxed them, and then, with every mass set to 25 u, melted the middle of the stack at 5000 K, held it at 3200 K for 4.5 ps, cooled it to 1400 K in 9 ps and then to 100 K, and relaxed it. r²SCAN at 500 eV (PAW, Γ point, dipole correction) then relaxed it for up to 12 steps, towards 0.12 eV/Å. Atoms tagged 0 stayed where the potentials put them, and those tagged 2 moved as one body. The undoped stacks' and crystalline oxides' values were calculated beforehand in the DFT code, with the same PAW files. A threshold shift is the vacuum step of a blank, which is the same stack with a layer of HfO₂, less this stack's.", "check_against_measurements": "This method missed its check: for six elements, differences between mean shifts were 0.32 V off, where 0.25 was allowed and predicting no change gives 0.44. That supports a large change's direction, and not its size. The other quantities are unchecked. No measured shift was compared for Ce. Measured with Ti alone, in other stacks: about +0.25 V for 1 nm of its oxide (Maeng et al., Applied Physics Letters 96, 082905, 2010).", "limits": "There is no silicon channel, gate metal or fixed charge, and the layer was put at the interface by hand. The potentials have no explicit long-range electrostatics. PET-MAD's energies favour large dipoles more than r²SCAN's do, so it probably exaggerates differences between layers. The slab's free faces can set its gap. The melt's height is fixed by an assumed volume for each oxide, which the added thickness mostly repeats.", "note": "This is one small glass. Its step scatters from glass to glass by 0.6 to 1.2 V, depending on the layer, so only the mean of many is a prediction. A state's shares are as the DFT code divides it among the atoms, and another division would give other shares.", "zero_of_the_shifts": "The blank only adds HfO₂ to HfO₂, which should shift nothing, yet its vacuum step lies 0.26 ± 0.05 V from that of the stack with no layer, for an unknown cause. So the zero of these shifts is unsure by about that much, and those from the blank were mostly more negative than the measured ones.", "threshold_shift_of_all_cells_V": {"mean": -0.278, "standard_error": 0.061, "cells": 122, "mean_from_the_stack_with_no_layer": -0.015}, "r2SCAN": {"vacuum_step_hafnia_less_silica_eV": -1.071, "slab_gap_eV": 1.611, "highest_filled_state_shares": {"Si": 0.0, "O": 0.95, "Hf": 0.05, "Ti": 0.0, "Ce": 0.0}, "lowest_empty_state_shares": {"Si": 0.0, "O": 0.04, "Hf": 0.0, "Ti": 0.01, "Ce": 0.95}, "threshold_shift_V": -0.795, "largest_force_left_eV_per_angstrom": 0.183, "dopants": {"Ce": {"effective_coordination_number": 3.81, "oxygen_bond_angstrom": 2.131, "share_of_its_oxygens_on_Si": 0.5, "share_of_its_oxygens_on_Hf": 0.3}, "Ti": {"effective_coordination_number": 4.41, "oxygen_bond_angstrom": 1.869, "share_of_its_oxygens_on_Si": 0.26, "share_of_its_oxygens_on_Hf": 0.57}}, "Si_O_Si_bridges": 42, "oxygens_on_one_Si": 12, "O_O_bonds": 0}, "structure_from_the_learned_potentials": {"cell_angstrom": [10.5, 10.5, 29.0], "elements": "Si O O O O Si O Si O O O O O O O O Si O O O O Si Si O Si Si Si Si O O O O O O O O O Si O O O Si Si O O O Si O Si Si Si Si O O Si O O O O O O O Si Si O O Si Si O Si O O O O O O O Hf O O O O O O Hf Hf Hf Hf Hf Hf Hf O O Hf Hf Hf Hf Hf Hf Hf Hf Hf Hf O O O O O Hf O O O Hf O O Hf O O O O O O O O O O O O O Hf O O Hf O O O O O Hf O O O O O Ti O Ti O Ti Ti Ce O Ti O O O Ti O O O O O Ce O O O O O", "tags": "000001100110010111111111100010001000000110111110011101001001010011111110221112121112121112222121111112212212211121221112221222122211222211122112111111111111111111111111", "positions_angstrom": [[9.438, 1.567, 7.252], [3.667, 6.087, 7.411], [10.252, 8.343, 5.632], [7.912, 2.169, 7.405], [0.241, 3.894, 8.533], [2.721, 8.557, 12.693], [6.136, 10.284, 13.458], [0.986, 3.529, 7.16], [6.335, 0.138, 7.166], [6.718, 5.983, 11.602], [5.653, 8.386, 11.554], [3.45, 8.221, 8.935], [4.907, 9.695, 5.275], [1.032, 2.034, 10.7], [9.073, 8.654, 8.131], [0.55, 3.657, 12.706], [1.088, 6.815, 11.31], [5.614, 0.506, 11.048], [1.153, 5.593, 10.255], [7.916, 3.306, 14.145], [3.727, 9.819, 12.497], [6.393, 7.234, 10.661], [6.406, 10.172, 15.06], [2.523, 7.598, 11.394], [10.278, 5.013, 9.574], [6.342, 1.71, 7.522], [2.511, 9.424, 8.345], [1.383, 8.343, 5.835], [7.517, 2.992, 18.162], [2.467, 2.821, 7.282], [5.47, 8.047, 7.215], [5.261, 2.635, 6.706], [0.348, 1.029, 13.096], [9.355, 0.16, 6.471], [1.267, 4.969, 6.486], [10.402, 2.577, 6.396], [9.43, 6.233, 8.872], [3.481, 10.419, 5.686], [10.253, 1.352, 8.646], [1.8, 10.314, 9.463], [5.465, 6.694, 9.428], [2.72, 5.62, 6.165], [3.956, 3.107, 12.481], [9.315, 4.449, 10.722], [5.974, 2.005, 9.051], [5.066, 6.749, 15.713], [1.108, 2.217, 12.292], [7.583, 8.795, 5.886], [6.082, 9.27, 6.351], [5.927, 2.053, 10.644], [5.332, 9.863, 12.124], [9.203, 7.706, 9.463], [2.229, 6.995, 5.401], [10.143, 10.36, 10.9], [9.071, 9.065, 6.542], [2.196, 9.582, 5.116], [9.47, 2.338, 16.061], [1.453, 8.596, 7.441], [3.56, 4.339, 5.498], [7.77, 7.921, 10.159], [3.37, 10.364, 7.327], [9.091, 9.502, 13.128], [4.518, 7.212, 8.224], [3.714, 2.834, 6.185], [1.198, 9.122, 12.85], [0.425, 4.958, 15.293], [10.442, 10.075, 12.472], [8.885, 8.62, 14.469], [2.71, 2.046, 12.583], [0.541, 0.746, 9.878], [4.64, 2.989, 11.05], [3.457, 1.497, 5.255], [0.205, 9.793, 21.857], [3.71, 2.019, 22.065], [9.117, 7.036, 14.238], [8.604, 0.694, 19.614], [4.314, 1.733, 16.574], [7.208, 0.546, 23.446], [3.623, 6.959, 17.874], [7.204, 9.792, 21.859], [2.866, 9.349, 17.792], [6.241, 5.586, 18.615], [1.63, 0.591, 19.564], [5.456, 6.953, 23.877], [7.322, 4.329, 19.75], [3.708, 0.545, 23.445], [8.274, 1.325, 17.408], [7.124, 9.723, 19.64], [4.812, 5.386, 17.349], [1.956, 8.384, 22.342], [8.957, 3.137, 22.361], [8.955, 4.511, 23.831], [1.958, 1.696, 23.881], [9.083, 7.371, 18.623], [5.457, 8.383, 22.342], [10.324, 10.249, 19.754], [2.363, 2.347, 18.598], [5.46, 2.382, 18.193], [0.983, 9.8, 16.75], [3.63, 8.241, 16.058], [3.524, 9.926, 19.719], [7.206, 5.803, 23.456], [3.706, 5.804, 23.456], [5.291, 9.001, 20.102], [8.956, 6.952, 23.877], [5.455, 9.758, 23.808], [1.817, 2.958, 14.806], [1.954, 4.511, 23.83], [5.458, 3.135, 22.362], [5.851, 3.84, 16.442], [0.97, 6.144, 19.083], [6.982, 1.088, 15.662], [0.206, 5.802, 23.455], [4.855, 2.457, 13.708], [3.705, 4.543, 21.876], [0.207, 0.546, 23.445], [8.984, 8.674, 20.27], [4.025, 1.284, 19.186], [9.959, 0.27, 17.657], [0.206, 4.544, 21.875], [5.456, 4.511, 23.83], [7.207, 4.545, 21.875], [1.766, 3.288, 20.244], [0.207, 2.021, 22.066], [8.959, 9.756, 23.81], [1.955, 6.952, 23.875], [5.727, 3.155, 20.123], [3.707, 7.267, 22.06], [0.206, 7.266, 22.058], [8.957, 8.382, 22.342], [9.063, 3.292, 20.271], [6.464, 0.56, 18.243], [1.958, 3.135, 22.362], [8.958, 1.695, 23.883], [7.206, 7.266, 22.059], [7.209, 2.021, 22.067], [9.426, 6.437, 16.904], [5.862, 4.816, 13.911], [0.14, 4.439, 19.782], [5.46, 1.696, 23.884], [1.958, 9.758, 23.81], [2.188, 8.406, 20.18], [3.132, 5.199, 15.188], [3.702, 9.792, 21.857], [4.366, 5.876, 14.162], [10.37, 7.765, 10.672], [10.461, 6.76, 15.576], [0.689, 3.565, 17.955], [6.284, 3.204, 14.787], [1.961, 7.483, 18.558], [3.244, 1.22, 15.02], [3.779, 3.8, 18.134], [0.52, 3.08, 16.167], [3.4, 7.651, 13.906], [7.524, 9.013, 15.219], [2.359, 9.755, 15.236], [1.596, 4.709, 13.819], [10.126, 8.907, 15.5], [0.295, 8.63, 18.415], [1.603, 1.405, 16.794], [7.178, 2.711, 11.394], [4.997, 9.685, 15.703], [7.995, 4.46, 12.342], [1.558, 7.546, 16.447], [7.507, 8.412, 18.22], [0.97, 6.231, 12.863], [8.897, 5.742, 19.691], [3.362, 4.602, 12.773]]}, "structure_after_r2SCAN": {"cell_angstrom": [10.5, 10.5, 29.0], "elements": "Si O O O O Si O Si O O O O O O O O Si O O O O Si Si O Si Si Si Si O O O O O O O O O Si O O O Si Si O O O Si O Si Si Si Si O O Si O O O O O O O Si Si O O Si Si O Si O O O O O O O Hf O O O O O O Hf Hf Hf Hf Hf Hf Hf O O Hf Hf Hf Hf Hf Hf Hf Hf Hf Hf O O O O O Hf O O O Hf O O Hf O O O O O O O O O O O O O Hf O O Hf O O O O O Hf O O O O O Ti O Ti O Ti Ti Ce O Ti O O O Ti O O O O O Ce O O O O O", "tags": "000001100110010111111111100010001000000110111110011101001001010011111110221112121112121112222121111112212212211121221112221222122211222211122112111111111111111111111111", "positions_angstrom": [[9.438, 1.567, 7.252], [3.667, 6.087, 7.411], [10.252, 8.343, 5.632], [7.912, 2.169, 7.405], [0.241, 3.894, 8.533], [2.398, 8.578, 12.682], [5.604, 10.365, 13.583], [0.986, 3.529, 7.16], [6.335, 0.138, 7.166], [6.796, 6.002, 11.609], [5.568, 8.381, 11.632], [3.45, 8.221, 8.935], [4.907, 9.695, 5.275], [0.924, 1.983, 10.739], [9.073, 8.654, 8.131], [0.143, 3.627, 12.686], [0.828, 6.733, 11.401], [5.397, 0.473, 11.066], [0.937, 5.478, 10.406], [7.487, 3.545, 14.228], [3.437, 9.76, 12.352], [6.331, 7.241, 10.708], [5.985, 9.974, 15.132], [2.255, 7.52, 11.467], [10.15, 4.945, 9.559], [6.342, 1.71, 7.522], [2.511, 9.424, 8.345], [1.383, 8.343, 5.835], [6.862, 3.003, 18.252], [2.467, 2.821, 7.282], [5.47, 8.047, 7.215], [5.261, 2.635, 6.706], [0.0, 1.03, 13.073], [9.355, 0.16, 6.471], [1.267, 4.969, 6.486], [10.402, 2.577, 6.396], [9.43, 6.233, 8.872], [3.481, 10.419, 5.686], [10.253, 1.352, 8.646], [1.765, 10.288, 9.474], [5.402, 6.682, 9.474], [2.72, 5.62, 6.165], [3.645, 3.168, 12.518], [9.062, 4.257, 10.499], [5.896, 1.976, 9.065], [4.4, 6.737, 15.88], [0.806, 2.218, 12.318], [7.583, 8.795, 5.886], [6.082, 9.27, 6.351], [5.687, 2.023, 10.66], [5.069, 9.84, 12.146], [9.1, 7.692, 9.456], [2.229, 6.995, 5.401], [10.003, 10.323, 10.834], [9.071, 9.065, 6.542], [2.196, 9.582, 5.116], [8.926, 2.386, 16.216], [1.453, 8.596, 7.441], [3.56, 4.339, 5.498], [7.642, 7.959, 10.082], [3.37, 10.364, 7.327], [8.761, 9.507, 13.04], [4.518, 7.212, 8.224], [3.714, 2.834, 6.185], [0.9, 9.152, 12.88], [-0.118, 4.936, 15.37], [10.14, 10.07, 12.432], [8.478, 8.631, 14.382], [2.399, 2.1, 12.721], [0.486, 0.699, 9.881], [4.362, 2.928, 11.102], [3.457, 1.497, 5.255], [-0.47, 9.807, 21.983], [3.035, 2.034, 22.192], [8.891, 7.078, 14.174], [8.004, 0.642, 19.742], [4.032, 1.689, 16.527], [6.533, 0.561, 23.572], [2.935, 6.95, 18.007], [6.529, 9.807, 21.985], [2.239, 9.363, 17.929], [5.512, 5.56, 18.781], [1.028, 0.619, 19.802], [4.781, 6.968, 24.003], [6.653, 4.32, 19.868], [3.033, 0.56, 23.571], [7.726, 1.304, 17.58], [6.489, 9.696, 19.754], [4.129, 5.375, 17.483], [1.282, 8.398, 22.468], [8.282, 3.152, 22.488], [8.28, 4.526, 23.957], [1.283, 1.711, 24.007], [8.475, 7.369, 18.676], [4.782, 8.398, 22.468], [9.728, 10.21, 19.876], [1.694, 2.355, 18.792], [4.851, 2.365, 18.314], [0.396, 9.88, 16.81], [3.075, 8.31, 16.219], [2.876, 9.944, 19.868], [6.531, 5.818, 23.582], [3.031, 5.818, 23.582], [4.64, 9.004, 20.229], [8.281, 6.967, 24.003], [4.78, 9.772, 23.935], [1.292, 2.947, 14.876], [1.28, 4.526, 23.956], [4.783, 3.15, 22.488], [5.253, 3.986, 16.482], [0.214, 6.212, 19.152], [6.788, 0.638, 15.91], [-0.469, 5.817, 23.581], [4.544, 2.657, 13.796], [3.03, 4.558, 22.002], [-0.468, 0.561, 23.571], [8.362, 8.63, 20.373], [3.383, 1.253, 19.213], [9.516, 0.427, 17.854], [-0.469, 4.559, 22.001], [4.781, 4.526, 23.956], [6.532, 4.56, 22.002], [1.11, 3.364, 20.386], [-0.468, 2.036, 22.192], [8.284, 9.77, 23.936], [1.28, 6.967, 24.001], [5.06, 3.141, 20.246], [3.032, 7.282, 22.186], [-0.469, 7.281, 22.184], [8.282, 8.397, 22.468], [8.409, 3.304, 20.387], [5.864, 0.585, 18.44], [1.284, 3.15, 22.488], [8.283, 1.71, 24.01], [6.531, 7.281, 22.185], [6.534, 2.036, 22.193], [8.79, 6.529, 16.898], [5.409, 5.205, 13.93], [-0.54, 4.473, 19.906], [4.785, 1.71, 24.01], [1.283, 9.773, 23.936], [1.482, 8.433, 20.292], [2.521, 5.247, 15.224], [3.027, 9.806, 21.983], [3.799, 6.016, 14.235], [10.165, 7.716, 10.749], [9.964, 6.748, 15.657], [0.059, 3.593, 18.089], [5.812, 3.678, 14.78], [1.292, 7.523, 18.663], [2.825, 1.274, 15.085], [3.131, 3.713, 18.166], [-0.02, 3.086, 16.298], [2.97, 7.767, 13.999], [6.968, 8.696, 14.915], [1.883, 9.846, 15.372], [1.146, 4.67, 13.963], [9.524, 9.102, 15.546], [-0.349, 8.676, 18.444], [1.141, 1.472, 16.905], [6.913, 2.671, 11.463], [4.569, 9.566, 15.824], [7.975, 4.332, 12.27], [0.964, 7.621, 16.504], [6.919, 8.455, 18.281], [0.621, 6.185, 12.94], [8.205, 5.734, 19.727], [2.996, 4.634, 12.84]]}, "run_times": ["melt and quench of 2 cells with the learned potential PET-MAD, 64 runs (168 atoms): 2,931 to 5,860 s each on 4 vCPUs (AMD EPYC).", "r²SCAN relaxation, 128 runs (168 atoms): 215 to 11,271 s each on 16 vCPUs (AMD EPYC, Intel Xeon).", "HSE06 single point, 4 runs (168 atoms): 455 to 694 s each on 16 vCPUs (AMD EPYC)."]}